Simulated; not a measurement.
{"formula": "Mg3Cu2", "space_group": "R-3", "property": "relaxed structure and formation energy", "method": {"name": "r²SCAN", "program": "dft", "known_error": "On alloys and other crystals with few anions or none in our tests, it missed measured formation enthalpies by 0.05 eV per atom and volumes by 1.5% on average. Its competing phases and elements may have used any of our builds. Put on one zero, their energies agreed within 0.13 meV per atom in nine of ten, but about one magnetic run in fifty ended in another state."}, "notes": ["A learned potential took the relaxation's first steps, and DFT finished it. No distortion of lower symmetry was looked for, except any that an order of spins or orbitals brings, so the crystal may be unstable against one.", "The hull is built from a list of measured and predicted phases of these elements, in the same method. Most of those were relaxed by a learned potential and then loosely by DFT, which in a few left the potential's cell as it was.", "In our tests the cohesive energies of 22 transition metals missed by 0.4 eV per atom on average, and a compound carries its elements' errors in proportion.", "The states at the Fermi level are averaged over about 0.1 eV.", "A label such as Mg1 counts that element's sites, in the structure's order.", "The formation energy is relative to hcp Mg and fcc Cu."], "structure": {"cell": {"a": 7.824, "c": 14.786}, "sites": [["Mg", "3a", 0, 0, 0], ["Mg", "6c", 0, 0, 0.2112], ["Mg", "18f", -0.0011, 0.242, 0.5949], ["Cu", "18f", 0.0283, 0.6131, 0.5639]], "relaxed_in": "r²SCAN", "before_relaxation": {"source": "a guess, made by putting other elements into a known structure and scaling its cell", "space_group": "R-3", "cell": {"a": 8.002, "c": 15.298}, "sites": [["Mg", "3a", 0, 0, 0], ["Mg", "6c", 0, 0, 0.2066], ["Mg", "18f", 0.0155, 0.2496, 0.5929], ["Cu", "18f", 0.0253, 0.6068, 0.5655]]}}, "values": {"formation_energy_eV_per_atom": -0.008, "energy_above_hull_meV_per_atom": 93, "cohesive_energy_eV_per_atom": 2.59, "band_gap_eV": 0.0, "states_at_fermi_level_per_eV_per_atom": 0.33, "unenhanced_sommerfeld_coefficient_mJ_per_K2_per_mol_of_atoms": 0.78, "density_g_per_cm3": 3.81, "volume_Å3_per_atom": 17.42, "magnetic_order": "none", "dimensions_of_bonding": 3, "is_polar": false, "nearest_neighbours_Å": {"Cu–Cu": 2.47, "Mg–Cu": 2.59}, "neighbours": {"Mg1": "6 Cu at 2.68 Å and 8 Mg (2 at 3.12 and 6 at 3.21 Å)", "Mg2": "6 Cu (3 at 2.59 and 3 at 2.73 Å) and 7 Mg (3 at 3.11, 1 at 3.12 and 3 at 3.44 Å)", "Mg3": "5 Cu at 2.66 to 2.89 Å and 8 Mg at 3.09 to 3.44 Å", "Cu": "1 Cu at 2.47 Å and 8 Mg at 2.59 to 2.89 Å"}, "lowest_mixture_of_other_formulas": [{"formula": "Mg2Cu", "space_group": "Fddd", "share_of_atoms": 0.8, "formation_energy_eV_per_atom": -0.095, "structure_is_from": "the Materials Project"}, {"formula": "MgCu2", "space_group": "Fd-3m", "share_of_atoms": 0.2, "formation_energy_eV_per_atom": -0.126, "structure_is_from": "the Materials Project"}], "energy_above_that_mixture_meV_per_atom": 93}, "notes_on_the_results": {"notes": ["Another structure of this formula, one from Alexandria in space group P4/mbm, lies 39 meV per atom below the crystal. That structure has a formation energy of −0.047 eV per atom and 16.9 Å³ per atom, and is listed with 10 atoms in its primitive cell. On its own mesh of k-points, that structure's gap is zero in r²SCAN.", "No lower state came from starting with parallel spins."]}, "run_times": {"relaxation_and_ground_state": ["The learned potential PET-MAD, first guess at the structure, which DFT may not use (15 atoms): 13 s on 4 vCPUs (Intel Xeon).", "r²SCAN single point, 2 runs (15 atoms): 23 s (162 k-points, light settings) and 25 s (50 k-points, spin-polarised) on 4 vCPUs (Intel Xeon).", "r²SCAN single point, 3 runs (15 atoms): from 15 s to 21 s (both of those: 162 k-points, spin-polarised, light settings) on 16 vCPUs (Intel Xeon), summing to 55 s.", "r²SCAN relaxation (15 atoms, 162 k-points, 5 steps): 17 s on 16 vCPUs (Intel Xeon).", "r²SCAN single point with band energies (15 atoms, 175 k-points, bands at 172 k-points): 36 s on 16 vCPUs (Intel Xeon).", "Together these used 33 vCPU-minutes."]}}